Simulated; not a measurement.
{"formula": "PbBAsO5", "space_group": "P3_1", "property": "electric field gradients and quadrupole couplings", "method": {"name": "r²SCAN", "program": "dft", "known_error": "In our tests on 74 crystals, 83 quadrupole couplings of various elements lay typically 10% from the measured ones, and within 25% four times in five, though small ones can be far off."}, "notes": ["The gradients are for atoms at rest. Vzz is the tensor's principal value of largest size. A coupling is the size of eQVzz/h, for the isotope's tabulated quadrupole moment Q (Stone, IAEA, INDC(NDS)-0833, 2021). A site's number counts its element's sites in the structure's order.", "Spin–orbit coupling is left out, which can move the gradients at and beside Pb. In our tests it moved some heavy elements' by next to nothing, and Bi's in Bi₂Se₃ by over half.", "We haven't compared a gradient at Pb with measurement, so the known error doesn't cover it.", "The remaining notes are on the crystal's structure and ground state.", "The gap in r²SCAN is typically 20 to 30% too narrow, by our tests.", "With spin–orbit coupling a gap in r²SCAN is usually too narrow, so it needn't be nearer the real one than the gap without."], "caution": "Some of these results are doubtful; see the notes after them.", "structure": {"cell": {"a": 7.157, "c": 6.932}, "sites": [["Pb", "3a", 0.0029, 0.3994, 0], ["B", "3a", 0.1064, 0.0932, 0.3545], ["As", "3a", 0.0042, 0.4066, 0.4994], ["O", "3a", 0.0533, 0.0079, 0.548], ["O", "3a", 0.1321, 0.3174, 0.3435], ["O", "3a", 0.1634, 0.5879, 0.6609], ["O", "3a", 0.337, 0.1538, 0.3082], ["O", "3a", 0.5326, 0.3954, 0.6831]], "relaxed_in": "r²SCAN", "starting_structure": "a calculated one from the Materials Project"}, "values": {"sites": {"Pb": {"Vzz_1e21_V_per_m2": -12.1, "asymmetry": 0.26}, "B": {"Vzz_1e21_V_per_m2": -0.76, "asymmetry": 0.84, "isotope": "11B", "quadrupole_coupling_size_MHz": 0.744, "highest_NQR_line_MHz": 0.414}, "As": {"Vzz_1e21_V_per_m2": 12.2, "asymmetry": 0.89, "Vzz_axis": "at 87° to its shortest bond (to O)", "isotope": "75As", "quadrupole_coupling_size_MHz": 91.5, "highest_NQR_line_MHz": 51.5}, "O1": {"Vzz_1e21_V_per_m2": 10.0, "asymmetry": 0.78, "isotope": "17O", "quadrupole_coupling_size_MHz": 6.19, "highest_NQR_line_MHz": 1.7}, "O2": {"Vzz_1e21_V_per_m2": 12.0, "asymmetry": 0.56, "isotope": "17O", "quadrupole_coupling_size_MHz": 7.44, "highest_NQR_line_MHz": 2.12}, "O3": {"Vzz_1e21_V_per_m2": 13.4, "asymmetry": 0.09, "isotope": "17O", "quadrupole_coupling_size_MHz": 8.32, "highest_NQR_line_MHz": 2.49}, "O4": {"Vzz_1e21_V_per_m2": 11.8, "asymmetry": 0.62, "isotope": "17O", "quadrupole_coupling_size_MHz": 7.3, "highest_NQR_line_MHz": 2.06}, "O5": {"Vzz_1e21_V_per_m2": 13.8, "asymmetry": 0.15, "isotope": "17O", "quadrupole_coupling_size_MHz": 8.57, "highest_NQR_line_MHz": 2.56}}}, "ground_state": {"method": "r²SCAN", "program": "dft", "energy_above_hull_meV_per_atom": 3, "magnetic_order": "none"}, "notes_on_the_results": {"notes": ["By Löwdin's projections, As's p orbital along the axis of Vzz holds 0.66 electrons, and the two across it 0.67 each on average. These counts move charge from anions to cations, so they compare only between sites with like neighbours, and to about 0.03 electron. In our tests an imbalance of under 0.2 electron followed the gradient poorly.", "Where the asymmetry is near 1, Vzz's sign and axis say little."]}, "run_times": {"this_property": ["r²SCAN single point with electric field gradients (24 atoms, 150 k-points): 13 s on 16 vCPUs (AMD EPYC).", "r²SCAN single point (24 atoms, 150 k-points): 16 s on 16 vCPUs (AMD EPYC).", "Together these used 7.7 vCPU-minutes."]}}